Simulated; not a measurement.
{"formula": "RbBiMnTe3", "space_group": "P2_1/m", "property": "relaxed structure and formation energy", "method": {"name": "r²SCAN+rVV10", "program": "dft"}, "notes": ["A learned potential took the relaxation's first steps, and DFT finished it. No distortion of lower symmetry was looked for, except any that an order of spins or orbitals brings, so the crystal may be unstable against one.", "The values with spin–orbit coupling rest on a further run, with no atom moved and the spins started along c. All the others leave it out. In our tests on four compounds of Pb, formation energies lay 0.12 eV per atom below measured enthalpies on average without the coupling, and 0.03 below with it.", "The hull is built from a list of measured and predicted phases of these elements, in the same method. Most of those were relaxed by a learned potential and then loosely by DFT, which in a few left the potential's cell as it was.", "In our tests the cohesive energies of 22 transition metals missed by 0.4 eV per atom on average, and a compound carries its elements' errors in proportion.", "Without spin–orbit coupling, which lowers free atoms of Tl, Pb, Bi and Po, the cohesive energy is too high.", "A label such as Te1 counts that element's sites, in the structure's order.", "Our list of phases has no other structure of this formula, so none was compared.", "Its gap is called direct or indirect in the zone of the magnetic cell, which is twice as large as the crystal's primitive cell and folds its bands.", "Without spin–orbit coupling, the gap in r²SCAN+rVV10 of a compound of Pb, Bi or Po can be far wider than the real one, as it is in PbTe and Bi₂Te₃.", "With spin–orbit coupling a gap in r²SCAN+rVV10 is usually too narrow, so it needn't be nearer the real one than the gap without.", "r²SCAN+rVV10 can choose the wrong magnetic order, or give one to a crystal that really has none."], "caution": "Some of these results are doubtful; see the notes after them.", "structure": {"cell": {"a": 9.983, "b": 4.484, "c": 10.403, "beta": 107.25}, "sites": [["Rb", "2e", 0.2006, 0.25, 0.2405], ["Bi", "2e", 0.6687, 0.25, 0.1286], ["Mn", "2e", 0.0776, 0.25, 0.601], ["Te", "2e", 0.1118, 0.25, 0.8703], ["Te", "2e", 0.539, 0.25, 0.8313], ["Te", "2e", 0.7981, 0.25, 0.4693]], "relaxed_in": "r²SCAN+rVV10", "before_relaxation": {"source": "a calculated one from the Alexandria database", "space_group": "P2_1/m", "cell": {"a": 10.226, "b": 4.567, "c": 10.63, "beta": 107.89}, "sites": [["Rb", "2e", 0.1982, 0.25, 0.238], ["Bi", "2e", 0.6652, 0.25, 0.1339], ["Mn", "2e", 0.0831, 0.25, 0.6038], ["Te", "2e", 0.1187, 0.25, 0.8664], ["Te", "2e", 0.54, 0.25, 0.8368], ["Te", "2e", 0.8006, 0.25, 0.47]]}}, "values": {"formation_energy_eV_per_atom": -0.685, "energy_above_hull_meV_per_atom": 10, "cohesive_energy_eV_per_atom": 3.08, "band_gap_eV": 1.62, "gap_is_direct": false, "least_direct_gap_eV": 1.66, "density_g_per_cm3": 5.47, "volume_Å3_per_atom": 37.06, "magnetic_order": "antiferromagnetic", "kind_of_order_is_decided_in_this_method": true, "net_moment_μB_per_formula_unit": 0.0, "formation_energy_with_spin_orbit_eV_per_atom": -0.64, "band_gap_with_spin_orbit_eV": 0.95, "dimensions_of_bonding": 3, "is_polar": false, "nearest_neighbours_Å": {"Mn–Te": 2.72, "Bi–Te": 2.98, "Rb–Te": 3.67}, "neighbours": {"Rb": "7 Te at 3.67 to 3.76 Å", "Bi": "6 Te at 2.98 to 3.39 Å [BiTe₆ octahedron, uneven bonds, angles 86 to 95°]", "Mn": "4 Te (2 at 2.72 and 2 at 2.76 Å) and 2 Mn at 3.15 Å [MnTe₄ tetrahedron]", "Te1": "1 Mn at 2.72 Å, 2 Bi at 3.13 Å and 3 Rb (1 at 3.69 and 2 at 3.74 Å)", "Te2": "3 Bi (1 at 2.98 and 2 at 3.16 Å) and 2 Rb at 3.67 Å", "Te3": "3 Mn (1 at 2.72 and 2 at 2.76 Å), 1 Bi at 3.39 Å and 2 Rb at 3.76 Å"}, "shortest_distances_of_other_pairs_Å": {"Bi–Mn": 3.89}, "lowest_mixture_of_other_formulas": [{"formula": "RbBi3Te5", "space_group": "C2/m", "share_of_atoms": 0.5, "formation_energy_eV_per_atom": -0.476, "structure_is_by_analogy": true}, {"formula": "Rb2Mn3Te4", "space_group": "Ibam", "share_of_atoms": 0.5, "formation_energy_eV_per_atom": -0.913, "structure_is_from": "the Materials Project"}], "energy_above_that_mixture_meV_per_atom": 10}, "notes_on_the_results": {"notes": ["Through its 6 Te, Bi shares edges with 4 Bi and 2 Mn, and a corner with 1 Mn. Through its 4 Te, Mn shares edges with 2 Bi and 2 Mn, and corners with 1 Bi and 2 Mn (Mn–Te–Mn 108°). That count leaves out Rb.", "The formation energy is relative to bcc Rb, rhombohedral Bi, antiferromagnetic δ-Mn (lower in r²SCAN+rVV10 than its usual form) and trigonal Te.", "Its band edges weren't searched for again with spin–orbit coupling, so its gap with that may be too wide."], "on_the_method": {"known_error": "On compounds with a large volume per atom in our tests, it missed measured formation enthalpies by 0.06 eV per atom and volumes by 1.7% on average. Its competing phases and elements may have used any of our builds. Put on one zero, their energies agreed within 0.13 meV per atom in nine of ten, but about one magnetic run in fifty ended in another state."}}, "run_times": {"relaxation_and_ground_state": ["The learned potential PET-OMat, first guess at the structure, which DFT may not use (12 atoms): 10 s on 4 vCPUs (AMD EPYC).", "r²SCAN+rVV10 single point, 5 runs (12 atoms, spin-polarised): from 21 s (30 k-points, light settings) to 46 s (30 k-points) on 4 vCPUs (Intel Xeon), summing to 2.8 min.", "r²SCAN+rVV10 single point, 8 runs (spin-polarised, light settings): from 10 s (24 atoms, 12 k-points) to 19 s (24 atoms, 16 k-points) on 16 vCPUs (Intel Xeon), summing to 1.8 min.", "r²SCAN+rVV10 relaxation, 4 runs (spin-polarised): from 28 s (24 atoms, 56 k-points, 4 steps) to 46 s (24 atoms, 15 k-points, 9 steps) on 16 vCPUs, summing to 2.4 min.", "r²SCAN+rVV10 single point with band energies, 4 runs (24 atoms, spin-polarised): from 32 s (8 k-points, bands at 12 k-points) to 2.0 min (56 k-points, bands at 37 k-points) on 16 vCPUs (Intel Xeon), summing to 5.0 min.", "r²SCAN+rVV10+SOC single point with band energies (24 atoms, 8 k-points, bands at 12 k-points): 2.1 min on 16 vCPUs (Intel Xeon).", "Together these used 3.2 vCPU-hours."]}}